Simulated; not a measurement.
{"formula": "MgPd3Sb2", "space_group": "C2/m", "property": "electric field gradients and quadrupole couplings", "method": {"name": "r²SCAN", "program": "our DFT code", "known_error": "In our tests on 74 crystals, 83 quadrupole couplings of various elements lay typically 10% from the measured ones, and within 25% four times in five, though small ones can be far off."}, "notes": ["The gradients are for atoms at rest. Vzz is the tensor's principal value of largest size. A coupling is the size of eQVzz/h, for the isotope's tabulated quadrupole moment Q (Stone, IAEA, INDC(NDS)-0833, 2021). A site's number counts its element's sites in the structure's order.", "Spin–orbit coupling is left out, which can move the gradients at and beside Sb. In our tests it moved some heavy elements' by next to nothing, and Bi's in Bi₂Se₃ by over half."], "caution": "Some of these results are doubtful; see the notes after them.", "structure": {"cell": {"a": 18.242, "b": 4.432, "c": 8.542, "beta": 90.65}, "sites": [["Mg", "2a", 0, 0, 0], ["Mg", "4i", 0.1916, 0, 0.7264], ["Pd", "2d", 0, 0.5, 0.5], ["Pd", "4i", -0.0123, 0, 0.3049], ["Pd", "4i", 0.2295, 0, 0.4021], ["Pd", "4i", 0.2985, 0, 0.0675], ["Pd", "4i", 0.4301, 0, 0.8709], ["Sb", "4i", 0.1589, 0, 0.1255], ["Sb", "4i", 0.3587, 0, 0.5766], ["Sb", "4i", 0.4264, 0, 0.2132]], "relaxed_in": "r²SCAN", "starting_structure": "a guess, made by putting other elements into a known structure and scaling its cell"}, "values": {"sites": {"Mg1": {"Vzz_1e21_V_per_m2": 1.85, "asymmetry": 0.64, "isotope": "25Mg", "quadrupole_coupling_size_MHz": 8.88, "highest_NQR_line_MHz": 2.49}, "Mg2": {"Vzz_1e21_V_per_m2": 1.55, "asymmetry": 0.46, "isotope": "25Mg", "quadrupole_coupling_size_MHz": 7.45, "highest_NQR_line_MHz": 2.15}, "Pd1": {"Vzz_1e21_V_per_m2": -3.98, "asymmetry": 0.92, "isotope": "105Pd", "quadrupole_coupling_size_MHz": 63.6, "highest_NQR_line_MHz": 17.0}, "Pd2": {"Vzz_1e21_V_per_m2": -2.99, "asymmetry": 0.62, "isotope": "105Pd", "quadrupole_coupling_size_MHz": 47.7, "highest_NQR_line_MHz": 13.4}, "Pd3": {"Vzz_1e21_V_per_m2": -3.56, "asymmetry": 0.8, "isotope": "105Pd", "quadrupole_coupling_size_MHz": 56.8, "highest_NQR_line_MHz": 15.5}, "Pd4": {"Vzz_1e21_V_per_m2": -1.25, "asymmetry": 0.09, "isotope": "105Pd", "quadrupole_coupling_size_MHz": 19.9, "highest_NQR_line_MHz": 5.96}, "Pd5": {"Vzz_1e21_V_per_m2": 3.4, "asymmetry": 0.4, "isotope": "105Pd", "quadrupole_coupling_size_MHz": 54.3, "highest_NQR_line_MHz": 15.8}, "Sb1": {"Vzz_1e21_V_per_m2": -15.5, "asymmetry": 0.14, "Vzz_axis": "at 24° to its shortest bond (to Pd)", "isotope": "121Sb", "quadrupole_coupling_size_MHz": 203, "highest_NQR_line_MHz": 60.7}, "Sb2": {"Vzz_1e21_V_per_m2": -13.9, "asymmetry": 0.83, "Vzz_axis": "at 26° to its shortest bond (to Pd)", "isotope": "121Sb", "quadrupole_coupling_size_MHz": 183, "highest_NQR_line_MHz": 49.8}, "Sb3": {"Vzz_1e21_V_per_m2": 18.6, "asymmetry": 0.15, "Vzz_axis": "at 80° to its shortest bond (to Pd)", "isotope": "121Sb", "quadrupole_coupling_size_MHz": 244, "highest_NQR_line_MHz": 72.9}}}, "ground_state": {"method": "r²SCAN", "program": "our DFT code", "energy_above_hull_meV_per_atom": 95, "magnetic_order": "none"}, "notes_on_the_results": {"notes": ["By Löwdin's projections, Sb1's p orbital along the axis of Vzz holds 1.30 electrons, and the two across it 1.13 each on average; Sb2's p orbital along the axis of Vzz holds 1.24 electrons, and the two across it 1.10 each on average; Sb3's p orbital along the axis of Vzz holds 1.12 electrons, and the two across it 1.28 each on average. These counts move charge from anions to cations, so they compare only between sites with like neighbours, and to about 0.03 electron. In our tests an imbalance of under 0.2 electron followed the gradient poorly.", "The gradient at Pd1, Pd2, Pd3, Pd4 and Pd5 is what is left of large parts that cancel. In our repeats of gradients over 0.3 × 10²¹ V/m² that passed our other checks, our DFT code's and VASP's sizes differed by over a quarter at 3 of 36 sites of Pd and 12 of 55 of Pt.", "At Mg1, Mg2, Pd1, Pd2, Pd3, Pd4 and Pd5, a coarser mesh of k-points may change the gradient by up to a quarter, or by 0.04 × 10²¹ V/m² where it is small.", "Where the asymmetry is near 1, Vzz's sign and axis say little.", "The remaining notes are on the crystal's structure and ground state.", "The crystal's relaxation moved far from the starting structure."]}, "run_times": {"this_property": ["Our DFT code, r²SCAN single point with electric field gradients, 2 runs (18 atoms): 40 s (270 k-points) and 68 s (600 k-points) on 16 vCPUs (Intel Xeon).", "Our DFT code, r²SCAN single point (18 atoms, 270 k-points): 47 s on 16 vCPUs (Intel Xeon).", "Together these used 41 vCPU-minutes."]}}